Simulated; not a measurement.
{"formula": "Ca4YAg5", "space_group": "P4/mmm", "property": "electric field gradients and quadrupole couplings", "method": {"name": "r²SCAN", "program": "dft", "known_error": "In our tests on 74 crystals, 83 quadrupole couplings of various elements lay typically 10% from the measured ones, and within 25% four times in five, though small ones can be far off."}, "caution": "Some of these results are doubtful; see the notes after them.", "structure": {"cell": {"a": 3.666, "c": 18.446}, "sites": [["Ca", "2g", 0, 0, 0.1981], ["Ca", "2g", 0, 0, 0.3998], ["Y", "1a", 0, 0, 0], ["Ag", "1d", 0.5, 0.5, 0.5], ["Ag", "2h", 0.5, 0.5, 0.0913], ["Ag", "2h", 0.5, 0.5, 0.3004]], "relaxed_in": "r²SCAN", "starting_structure": "a calculated one from the Alexandria database"}, "values": {"sites": null}, "ground_state": {"method": "r²SCAN", "program": "dft", "energy_above_hull_meV_per_atom": 25, "magnetic_order": "none"}, "notes_on_the_results": {"notes": ["The gradients are for atoms at rest. Vzz is the tensor's principal value of largest size, in 10²¹ V/m², and η its asymmetry. C_Q is the size of eQVzz/h, for ⁴³Ca, which has spin 7/2 and Q = −40.8 mb (Stone, IAEA, INDC(NDS)-0833, 2021). A site's number counts its element's sites in the structure's order. None is given as a value, since a gradient at Ca didn't settle.", "At Ca1, Vzz = −0.57 along c and η = 0, so ⁴³Ca has C_Q = 0.559 MHz and its highest NQR line at 0.120 MHz. A coarser mesh of k-points changes it by 9%.", "The gradient at Ca2 didn't settle, since its Vzz of about −0.04 changes by 0.07 on a coarser mesh of k-points.", "Vzz at other sites: Y +1.31, Ag1 −0.33, Ag2 −0.99, Ag3 +0.46. Vzz at Ag2 is unsure, since it changes much with the k-points.", "At another element's site that isn't called unsure, a coarser mesh of k-points may change the gradient by up to a quarter, or by 0.04 × 10²¹ V/m² where it is small."]}, "run_times": {"this_property": ["r²SCAN single point with electric field gradients, 2 runs (10 atoms): 9 s (864 k-points) and 17 s (1,536 k-points) on 16 vCPUs (AMD EPYC)."]}}